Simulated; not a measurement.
{"formula": "BiInO3", "space_group": "Pna2_1", "property": "doping limits", "method": {"name": "r²SCAN supercells of the charged native defects, at one k-point, corrected for their size, and set against HSE06's band edges", "program": "VASP 6.6.1, with our DFT code for the band edges and the permittivity, and pydefect 0.10.1 for the correction", "known_error": "Where two crystals' limits differed by 0.75 eV or more, the one with the lower value had reached the higher measured carrier density in 26 of 26 p-type pairs, mostly against three oxides, and 36 of 47 n-type ones, and in wide gaps the limits can be too hopeful by 0.7 eV or more."}, "notes": ["The limits are from vacancies of Bi, In and O; interstitial Bi, In and O; the antisites O on Bi, O on In, Bi on O, Bi on In, In on O and In on Bi. Net charges are in brackets, with any spin. With its electrons paired, each is taken at its usual charges, or, if it has none, at growing charges of both signs, up to one that is too great for it, and beyond 4 only as far as its ions' full charges lead. Unpaired electrons are tried where one of those states has a level for them. A listed state needn't be the defect's stable one anywhere in the gap, and at a high charge may include carriers that the host traps beside it. The supercell has 80 atoms, and its images lie 11.2 Å apart. There, at one mean-value k-point, away from Γ, VASP relaxed 130 defect structures with PBEsol, and then, with r²SCAN, each defect's best at each charge that it held. A relaxation stops, often at its first step in the second functional, once it is predicted to gain under 4 meV more in the first or 8 meV in the second, and that gain is counted. One that runs out of steps may have up to 50 meV left. The size correction (after Kumagai and Oba) uses a static permittivity of 18 to 79 by axis.", "A limit is the Fermi level at which the first of these native defects costs nothing, and says nothing of whether a dopant dissolves or is shallow.", "The remaining notes are on the crystal's structure and ground state.", "With spin–orbit coupling a gap in r²SCAN is usually too narrow, so it needn't be nearer the real one than the gap without."], "caution": "Some of these results are doubtful; see the notes after them.", "values": {"host_band_gap_eV": 4.18, "p_type_limit_above_valence_band_eV": 1.08, "n_type_limit_below_conduction_band_eV": 1.37, "growth_for_these_limits": "the best for each doping"}, "structure": {"cell": {"a": 5.965, "b": 5.624, "c": 8.436}, "sites": [["Bi", "4a", 0.062, 0.0049, 0], ["In", "4a", 0.0023, 0.5023, 0.2208], ["O", "4a", 0.0457, 0.611, 0.4619], ["O", "4a", 0.1671, 0.163, 0.2254], ["O", "4a", 0.2045, 0.197, 0.6427]], "relaxed_in": "r²SCAN", "starting_structure": "a calculated one from the Materials Project"}, "ground_state": {"method": "r²SCAN", "program": "our DFT code", "energy_above_hull_meV_per_atom": 29, "magnetic_order": "none"}, "notes_on_the_results": {"notes": ["Aligned by the mean electrostatic potential, HSE06's valence-band top lies 0.54 eV below r²SCAN's, and its conduction-band bottom 0.18 eV above r²SCAN's, whose gap is 3.45 eV with the supercell's settings. These values leave out spin–orbit coupling, which narrows the ground state's gap by 0.41 eV. The chemical potentials are bounded by the crystal's competing phases, calculated in our DFT code with r²SCAN at 0 K, and by O₂ at 1000 K and 1 bar, with free energies from CODATA and the NIST-JANAF tables. Any lower form of its own formula is ignored. These energies put the crystal 29 meV per atom above its competing phases of other formulas, which is within the functional's error, so it is taken as level with them, which narrows the chemical potentials' range or fixes them.", "p-type limit: 1.08 eV, counted from the valence-band top into the gap. With the Fermi level there, Bi on In (2+) costs nothing. This is with chemical potentials, counted from the elements at 0 K, of −1.56 eV for Bi, −2.98 eV for In and −1.10 eV for O, in equilibrium with O₂ gas at 1000 K and 1 bar, solid Bi₂O₃ from the Materials Project and solid In₂O₃ from the Materials Project.", "In that growth, with the Fermi level at the valence-band top, the formation energies, in the order in which the donors would pin it, are −2.16 eV for Bi on In (2+), −1.50 eV for the O vacancy (2+), −0.70 eV for Bi on In (+, spin 1/2), −1.79 eV for Bi on O (5+), −1.35 eV for In on O (5+), −0.88 eV for interstitial Bi (5+), −0.25 eV for interstitial In (3+), −0.18 eV for interstitial Bi (4+, spin 1/2), 0.11 eV for In on O (4+, spin 1/2), 0.57 eV for Bi on O (4+, spin 1/2), 0.54 eV for interstitial Bi (3+), 1.08 eV for In on O (3+), 2.23 eV for O on In (4+, spin 1/2), 1.99 eV for Bi on O (3+), 0.96 eV for the O vacancy (+, spin 1/2), 3.36 eV for O on In (3+), 3.64 eV for O on Bi (3+), 2.64 eV for interstitial In (2+, spin 1/2), 3.30 eV for interstitial Bi (2+, spin 1/2), 3.85 eV for O on In (2+, spin 1/2), 4.02 eV for In on O (2+, spin 1/2), 4.56 eV for Bi on O (2+, spin 1/2), 5.03 eV for O on Bi (2+, spin 1/2), 4.55 eV for O on Bi (+), 4.84 eV for O on In (+, spin 1), 4.96 eV for interstitial In (+), 6.43 eV for Bi on O (+) and 6.59 eV for In on O (+). Where a defect costs more at a greater charge, by these energies it never takes that charge with the Fermi level in the gap. Bi on In (2+) has 6 O at 2.11 to 2.20 Å, where In had 6 O at 2.14 to 2.29 Å.", "n-type limit: 1.37 eV, counted from the conduction-band bottom into the gap. With the Fermi level there, the In vacancy (3−) costs nothing. This is with chemical potentials, counted from the elements at 0 K, of 0.00 eV for Bi, −1.42 eV for In and −2.14 eV for O, in equilibrium with elemental Bi, solid Bi₂O₃ from the Materials Project and solid In₂O₃ from the Materials Project.", "In that growth, with the Fermi level at the conduction-band bottom, the formation energies, in the order in which the acceptors would pin it, are −4.11 eV for the In vacancy (3−), −4.09 eV for the Bi vacancy (3−), −6.23 eV for O on In (5−), −5.01 eV for O on Bi (5−), −1.88 eV for interstitial O (2−), −3.40 eV for O on In (4−, spin 1/2), −1.20 eV for In on Bi (2−), −2.32 eV for O on Bi (4−, spin 1/2), −0.80 eV for O on In (3−), −0.53 eV for O on Bi (3−), −0.01 eV for In on Bi (−, spin 1/2), 2.37 eV for Bi on O (3−), 1.92 eV for O on Bi (2−, spin 1/2), 2.00 eV for O on In (2−, spin 1/2), 3.06 eV for In on O (3−), 1.30 eV for interstitial O (−, spin 1/2), 3.62 eV for Bi on O (2−, spin 1/2), 4.53 eV for In on O (2−, spin 1/2), 3.93 eV for Bi on O (−), 4.92 eV for O on Bi (−), 5.30 eV for O on In (−) and 5.73 eV for In on O (−). Around the In vacancy (3−), its 6 nearest O (at first 2.14 to 2.29 Å away) move by up to 0.2 Å outwards.", "HSE06 often falls short in a gap this wide. DD-RSH-CAM, a hybrid whose exact exchange follows the crystal's screening in r²SCAN, puts the band edges 4.8 eV apart, by our DFT code and without spin–orbit coupling. In oxides that is often 0.5 eV or more too wide. With its edges in place of HSE06's, the same defects would give a p-type limit of 1.53 eV and an n-type limit of 1.55 eV. In our tests on four oxides and nitrides, published n-type limits lay within about 0.2 eV of DD-RSH-CAM's, and three p-type ones between the two hybrids'.", "O on Bi (4+) is left out, since it doesn't hold that charge here, and takes electrons from the valence band or from distant atoms. Whether a defect holds a charge was tested only in PBEsol or r²SCAN, so a state that is left out might be held with the Fermi level between r²SCAN's band edge and HSE06's. A hole or an electron in a wide orbital that is made of a band's own states is taken to move with that band's edge from r²SCAN to HSE06. The formation energies above include that change, which is 0.54 eV for O on Bi (2+, spin 1/2).", "The remaining notes are on the crystal's structure and ground state.", "Without spin–orbit coupling, a wide gap in r²SCAN of an oxide of Bi is typically within about 10% of the measured edge of absorption."]}, "run_times": {"this_property": ["Our DFT code, r²SCAN single point (20 atoms, 36 k-points): 16 s on 4 vCPUs (AMD EPYC).", "Our DFT code, HSE06 single point with band energies (20 atoms, 24 k-points, bands at 7 k-points): 2.0 min on 16 vCPUs (AMD EPYC).", "Our DFT code, r²SCAN single point with band energies (20 atoms, 64 k-points, bands at 4 k-points): 19 s on 4 vCPUs (AMD EPYC).", "Our DFT code, r²SCAN DFPT Γ-point phonons, permittivity and Born charges with their ground state (20 atoms, 36 k-points, further k-points of its own for the field's response): 62 s on 16 vCPUs (AMD EPYC).", "pydefect, finite-size charge corrections, 182 runs: 2 to 3 s each on 4 vCPUs (AMD EPYC), summing to 7.0 min.", "Our DFT code, r²SCAN DFPT permittivity and Born charges with their ground state (20 atoms, 36 k-points, further k-points of its own for the field's response): 14 s on 16 vCPUs (AMD EPYC).", "Our DFT code, RPA@r²SCAN dielectric matrix at one q-point with its ground state (20 atoms, 2 k-points, 1,181 empty bands, 150 eV screening cutoff): 26 s on 16 vCPUs (AMD EPYC).", "Our DFT code, DD-RSH-CAM single point (20 atoms, 24 k-points): 61 s on 16 vCPUs (AMD EPYC).", "Our DFT code, DD-RSH-CAM's screened stand-in single point with band energies (20 atoms, 24 k-points, bands at 7 k-points): 2.5 min on 16 vCPUs (AMD EPYC).", "Its runs, timed or not, include those on the perfect crystal, and any on an element, but not those behind its hull of competing phases."]}}